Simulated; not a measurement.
{"material": "AlN with Zn on 8.33% of the cation sites and Zr on 8.33% of the cation sites, as a (0001) film at +2% biaxial strain", "wanted": "its permittivity, stiffness and piezoelectric constants", "series": ["AlN with 4 X on cation sites and 4 Zr on cation sites, in a cell of 48 formula units, as a film at +2% strain: the element X changes", "AlN with 4 Zn on cation sites and 4 X on cation sites, in a cell of 48 formula units, as a film at +2% strain: the element X changes", "AlN with 4 Zn on cation sites and 4 Zr on cation sites, in a cell of 48 formula units, as a film: the strain changes", "AlN with n Zn on cation sites and n Zr on cation sites, in a cell of 48 formula units, as a film at +2% strain: the number n changes"], "method": "Plane-wave PAW DFT in our DFT code, at 0 K, in a neutral periodic cell of 48 formula units, Al40Zn4Zr4N48, with a smooth cutoff centred at 570 eV (510 in HSE06). Structures were searched with the learned potential PET-MAD, and relaxed on the forces of r²SCAN+rVV10. The cations are in one fixed quasi-random arrangement. The film is a bulk cell with no surfaces, whose plane is held at this strain from the same composition's stress-free wurtzite phase (positive is tensile). Its height is free. Values in r²SCAN, PBEsol and LDA are each relaxed again in that functional, on its own lattice. Gaps are between the last filled and the first empty level on four k-points that include Γ, after a search for lower electronic states, and HSE06's are on the r²SCAN+rVV10 structures. Optical permittivities and Born charges are by perturbation theory, on k-points that our DFT code refines. The ions' harmonic response, the stiffness and the Berry phases are by finite differences on the k-point (¼, ¼, ¼).", "definitions": "Permittivities are relative and at fixed strain, stiffnesses are at fixed field, and piezoelectric constants are the proper ones. All are those of one domain, with no part from moving walls, hopping defects or a change of phase. Axis 3 is c, from a cation to the anion that it bonds along c, and the tensors are averaged about it. d33f = e33/C33 and e31f = e31 − e33·C13/C33 are a clamped film's, kt² = e33²/(e33² + ε₀·ε33·C33), and the sound speed is the longitudinal one at open circuit. Stiffnesses are the slopes of the stress in the strained state, and C13 is that of σ3. The effective polar frequency is that at which one vibration with all the Born charges' strength would give the ions' part of the permittivity. The shifts are means along axis 3, for a field or a strain along it, and linearity is tested only there. Coordinations are Hoppe's effective ones.", "known_errors": ["Mean errors of r²SCAN+rVV10 against measurements at room temperature, with marks that were set beforehand: undoped wurtzites' stiffness, 5% on 15 values (mark 10%); undoped wurtzites' piezoelectric constants, 17% on 6 values (mark 20%); undoped wurtzites' static permittivity, 8% on 5 values (mark 15%); AlScN's stiffness, 5% on 14 values (mark 10%) and 8% on 6 changes with doping (mark 50%); AlScN's piezoelectric constants e, 10% on 11 values (mark 20%) and 22% on 2 changes with doping (mark 50%); AlScN's piezoelectric constants d, 13% on 7 values (mark 30%); d33 in wurtzite alloys other than AlScN, 57% on 4 values (mark 30%), which misses; their gain in d33, 37% on 6 changes with doping (mark 50%); AlN alloys' coupling, 36% on 7 values (mark 30%) and 65% on 2 changes with doping (mark 50%), which misses; AlN alloys' sound speed, 6% on 5 values (mark 7%) and 20% on 3 changes with doping (mark 50%); AlN alloys' static permittivity, 19% on 8 values (mark 20%); wurtzites' optical permittivity, 12% on 11 values (mark 10%) and 37% on 5 changes with doping (mark 50%), which misses.", "For AlN and its alloys alone, the sizes were off by these amounts: static permittivity −35 to +15% (9 values); constants e −13 to +24% (14 values); constants d −22 to +28% (9 values); coupling −4 to +94% (7 values); stiffness −16 to +14% (19 values); optical permittivity −6 to −3% (3 values).", "Most alloys' measured values are films' or resonators', and laboratories differ by up to about half, so that error may not all be the method's. Strained films, GaN's piezoelectric constants and hosts other than AlN, GaN and ZnO weren't checked against measurements.", "Against denser k-meshes, in three alloys, the semilocal permittivities, stiffnesses and e33 moved by 0.2% at most, and the shears' e by under 2%.", "In 8 polar cells VASP, along our DFT code's patterns of shifts, differed on average by 12.6% in the ions' part of ε33, 1.2% in e33 and 0.3% in C33.", "In 12 nitride alloys, the standard deviation between two or three quasi-random arrangements was 0 to 8% in e33, 1 to 12% in d33f and 0 to 5% in ε33."], "phases": {"wurtzite": {"static_permittivity_33": {"r²SCAN+rVV10": 12.35, "r²SCAN": 12.39, "PBEsol": 13.39, "LDA": 13.02}, "static_permittivity_11": {"r²SCAN+rVV10": 9.2, "r²SCAN": 9.25, "PBEsol": 9.76, "LDA": 9.52}, "optical_permittivity_33": {"r²SCAN+rVV10": 4.99, "r²SCAN": 4.97, "PBEsol": 5.49, "LDA": 5.38}, "optical_permittivity_11": {"r²SCAN+rVV10": 4.74, "r²SCAN": 4.72, "PBEsol": 5.17, "LDA": 5.08}, "e33_C_per_m2": {"r²SCAN+rVV10": 2.23, "r²SCAN": 2.16, "PBEsol": 2.38, "LDA": 2.47}, "e31_C_per_m2": {"r²SCAN+rVV10": -0.53, "r²SCAN": -0.5, "PBEsol": -0.58, "LDA": -0.61}, "e15_C_per_m2": {"r²SCAN+rVV10": -0.19, "r²SCAN": -0.18, "PBEsol": -0.21, "LDA": -0.23}, "d33f_pm_per_V": {"r²SCAN+rVV10": 8.31, "r²SCAN": 8.0, "PBEsol": 9.83, "LDA": 9.78}, "e31f_C_per_m2": {"r²SCAN+rVV10": -1.46, "r²SCAN": -1.37, "PBEsol": -1.68, "LDA": -1.78}, "thickness_coupling_kt2_percent": {"r²SCAN+rVV10": 14.5, "r²SCAN": 13.6, "PBEsol": 16.5, "LDA": 17.3}, "C33_GPa": {"r²SCAN+rVV10": 269, "r²SCAN": 270, "PBEsol": 243, "LDA": 253}, "C11_GPa": {"r²SCAN+rVV10": 329, "r²SCAN": 328, "PBEsol": 309, "LDA": 325}, "C12_GPa": {"r²SCAN+rVV10": 120, "r²SCAN": 116, "PBEsol": 117, "LDA": 125}, "C13_GPa": {"r²SCAN+rVV10": 113, "r²SCAN": 110, "PBEsol": 112, "LDA": 119}, "C44_GPa": {"r²SCAN+rVV10": 113, "r²SCAN": 114, "PBEsol": 104, "LDA": 109}, "sound_speed_along_c_km_per_s": {"r²SCAN+rVV10": 9.23, "r²SCAN": 9.22, "PBEsol": 8.88, "LDA": 9.01}, "gap_eV": {"r²SCAN+rVV10": 2.64, "r²SCAN": 2.66, "PBEsol": 2.27, "LDA": 2.25, "HSE06": 3.47}, "lattice_constants_A": {"r²SCAN+rVV10": [3.228, 4.936], "r²SCAN": [3.232, 4.946], "PBEsol": [3.235, 4.932], "LDA": [3.209, 4.89]}, "what_explains_them_in_r²SCAN+rVV10": {"c_over_a": 1.529, "mean_u": 0.3922, "least_and_most_buckling_of_a_column_A": [0.29, 0.6], "volume_per_cation_site_A3": 22.27, "density_g_per_cm3": 3.694, "by_element": {"Al": {"coordination": 4.0, "bond_A": 1.912, "bader_charge_e": 2.5, "born_charge_11_33_e": [2.59, 2.77], "shift_against_N_pm_per_MV_per_cm": 0.27, "shift_against_N_pm_per_percent_of_strain": 1.17}, "Zn": {"coordination": 4.0, "bond_A": 2.059, "bader_charge_e": 1.09, "born_charge_11_33_e": [1.86, 2.02], "shift_against_N_pm_per_MV_per_cm": 0.39, "shift_against_N_pm_per_percent_of_strain": 1.18}, "Zr": {"coordination": 4.1, "bond_A": 2.074, "bader_charge_e": 2.31, "born_charge_11_33_e": [3.77, 4.48], "shift_against_N_pm_per_MV_per_cm": 0.5, "shift_against_N_pm_per_percent_of_strain": 2.1}, "N": {"coordination": 3.9, "bond_A": 1.931, "bader_charge_e": -2.36, "born_charge_11_33_e": [-2.63, -2.85]}}, "mean_stress_in_the_plane_GPa": 7.7, "effective_polar_frequency_11_33_per_cm": [599, 506], "ions'_part_of_the_permittivity_33": {"linear": 7.36, "between fields of ±1 MV/cm": 7.35}, "with_the_ions_clamped": {"e33_C_per_m2": -0.42, "C33_GPa": 404}, "ions'_part_of_e33_C_per_m2": {"linear": 2.65, "between strains of ±0.5%": 2.65}}, "second_code": {"method": "VASP 6.6.1, in r²SCAN+rVV10 at 600 eV on a shifted 2×2×2 k-mesh, from its own forces, stresses and Berry phases at our DFT code's structure, with the ions free only along our DFT code's patterns of shifts", "ions'_part_of_the_permittivity_33": {"our DFT code": 7.36, "VASP": 7.15}, "e33_C_per_m2": {"our DFT code": 2.23, "VASP": 2.26}, "C33_GPa": {"our DFT code": 269, "VASP": 270}}}}, "changes": {"from": "AlN with Zn on 8.33% of the cation sites and Zr on 8.33% of the cation sites, as a (0001) film at 0% biaxial strain", "the wurtzite phase's static permittivity along c": {"r²SCAN+rVV10": 0.66, "r²SCAN": 0.63, "PBEsol": 0.8, "LDA": 0.79, "methods_agree_on_the_sign": "yes"}, "the wurtzite phase's e33, in C/m²": {"r²SCAN+rVV10": 0.47, "r²SCAN": 0.46, "PBEsol": 0.51, "LDA": 0.52, "methods_agree_on_the_sign": "yes"}, "the wurtzite phase's d33 with its plane clamped, in pm/V": {"r²SCAN+rVV10": 2.85, "r²SCAN": 2.73, "PBEsol": 3.53, "LDA": 3.5, "methods_agree_on_the_sign": "yes"}, "the wurtzite phase's thickness coupling kt², in %": {"r²SCAN+rVV10": 6.0, "r²SCAN": 5.7, "PBEsol": 7.0, "LDA": 7.2, "methods_agree_on_the_sign": "yes"}, "the wurtzite phase's C33, in GPa": {"r²SCAN+rVV10": -54, "r²SCAN": -52, "PBEsol": -53, "LDA": -57, "methods_agree_on_the_sign": "yes"}}, "r²SCAN+rVV10_structure_of_the_wurtzite_phase": {"cell_A": [[9.684, 0.0, 0.0], [0.0, 11.182, 0.0], [0.0, 0.0, 9.872]], "fractional_positions": {"Al": "0.9997 0.9998 0.9989; 0.1656 0.2465 0.9990; 0.0019 0.1611 0.2517; 0.1649 0.4079 0.2494; 0.9992 0.9990 0.5027; 0.1638 0.2448 0.5026; 0.0001 0.1654 0.7502; 0.1630 0.4118 0.7541; 0.0062 0.5034 0.9946; 0.1600 0.7561 0.9933; 0.0025 0.6733 0.2543; 0.1635 0.9256 0.2524; 0.9971 0.5005 0.5075; 0.1623 0.7588 0.5059; 0.0002 0.6684 0.7497; 0.1659 0.9206 0.7512; 0.3326 0.0009 0.9973; 0.5009 0.2472 0.9992; 0.3319 0.1667 0.2508; 0.5005 0.4020 0.2471; 0.5032 0.2426 0.5025; 0.3339 0.1639 0.7509; 0.3327 0.4920 0.9977; 0.4987 0.7569 0.9882; 0.4999 0.9297 0.2550; 0.5014 0.7590 0.5103; 0.4992 0.9212 0.7514; 0.8326 0.2429 0.9934; 0.6657 0.1588 0.2520; 0.6691 0.9984 0.5012; 0.8334 0.2453 0.5058; 0.6651 0.1645 0.7512; 0.8351 0.4157 0.7556; 0.6613 0.4978 0.9885; 0.8397 0.7544 0.9933; 0.8365 0.9237 0.2525; 0.6719 0.4977 0.5121; 0.8366 0.7529 0.5074; 0.6695 0.6691 0.7527; 0.8344 0.9189 0.7518", "Zn": "0.3318 0.0026 0.5028; 0.5015 0.4085 0.7527; 0.3310 0.6710 0.7552; 0.6669 0.9997 0.9999", "Zr": "0.3268 0.6704 0.2251; 0.3348 0.4968 0.4986; 0.8376 0.4119 0.2380; 0.6683 0.6738 0.2422", "N": "0.9996 0.0026 0.1927; 0.1616 0.2472 0.1926; 0.9977 0.1650 0.4447; 0.1502 0.4106 0.4417; 0.9991 0.0025 0.6943; 0.1648 0.2484 0.6956; 0.0003 0.1657 0.9429; 0.1654 0.4135 0.9470; 0.0155 0.5099 0.1901; 0.1508 0.7633 0.1893; 0.9993 0.6649 0.4466; 0.1541 0.9150 0.4404; 0.9998 0.4993 0.6997; 0.1556 0.7574 0.6957; 0.0008 0.6661 0.9423; 0.1650 0.9192 0.9453; 0.3310 0.0029 0.1944; 0.5026 0.2415 0.1940; 0.3319 0.1822 0.4394; 0.5190 0.4096 0.4409; 0.3310 0.0001 0.7067; 0.4998 0.2362 0.6908; 0.3321 0.1684 0.9463; 0.4975 0.4144 0.9584; 0.3331 0.4823 0.2036; 0.5002 0.7695 0.1853; 0.3334 0.6802 0.4431; 0.5106 0.9141 0.4436; 0.3212 0.4951 0.6996; 0.5101 0.7547 0.6996; 0.3297 0.6636 0.9782; 0.4893 0.9153 0.9408; 0.6694 0.9983 0.2067; 0.8342 0.2351 0.1899; 0.6709 0.1652 0.4451; 0.8348 0.4155 0.4494; 0.6697 0.9999 0.6945; 0.8345 0.2512 0.6976; 0.6662 0.1767 0.9402; 0.8365 0.4168 0.9560; 0.6547 0.4949 0.1864; 0.8470 0.7581 0.1902; 0.6680 0.6651 0.4524; 0.8355 0.9147 0.4461; 0.6790 0.5051 0.7015; 0.8346 0.7508 0.6979; 0.6680 0.6680 0.9528; 0.8451 0.9129 0.9408"}}, "run_times": ["one phase's search with PET-MAD, and its r²SCAN+rVV10 relaxations in our DFT code, 2 runs (96 atoms): 121 to 228 s each on 8 vCPUs (AMD EPYC).", "one phase's r²SCAN+rVV10 relaxations in our DFT code as a clamped film, with starts and steps from PET-MAD (96 atoms): 159 s on 8 vCPUs (Intel Xeon).", "r²SCAN+rVV10 relaxations and responses to fields and strains, for 1 phase, in our DFT code (96 atoms): 522 s on 16 vCPUs (AMD EPYC).", "the phases relaxed again in r²SCAN, in our DFT code, with steps from PET-MAD (96 atoms): 186 s on 8 vCPUs (Intel Xeon).", "r²SCAN relaxations and responses to fields and strains, for 1 phase, in our DFT code (96 atoms): 2,351 s on 16 vCPUs (Intel Xeon).", "the phases relaxed again in PBEsol, in our DFT code, with steps from PET-MAD (96 atoms): 74 s on 8 vCPUs (Intel Xeon).", "PBEsol relaxations and responses to fields and strains, for 1 phase, in our DFT code (96 atoms): 332 s on 16 vCPUs (Intel Xeon).", "the phases relaxed again in LDA, in our DFT code, with steps from PET-MAD (96 atoms): 60 s on 8 vCPUs (Intel Xeon).", "LDA relaxations and responses to fields and strains, for 1 phase, in our DFT code (96 atoms): 887 s on 16 vCPUs (Intel Xeon).", "HSE06 single points in our DFT code, with a search for lower electronic states (96 atoms): 11 s on one H100."]}